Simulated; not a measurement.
{"formula": "CrNi9Sn2", "space_group": "P4/mmm", "property": "electric field gradients and quadrupole couplings", "method": {"name": "r²SCAN", "program": "our DFT code", "known_error": "In our tests on 74 crystals, none a known magnet or with a U, 83 quadrupole couplings lay typically 10% from the measured ones, but small ones can be far off, and in four salts with nearly degenerate d orbitals Fe's Mössbauer splittings were mostly 1.6 to 3 times too large."}, "notes": ["The gradients are for atoms at rest. Vzz is the tensor's principal value of largest size. A coupling is the size of eQVzz/h, for the isotope's tabulated quadrupole moment Q (Stone, IAEA, INDC(NDS)-0833, 2021). A site's number counts its element's sites in the structure's order.", "Spin–orbit coupling is left out, which can move the gradients at and beside Sn. In our tests it moved some heavy elements' by next to nothing, and Bi's in Bi₂Se₃ by over half.", "The gradient at Ni1, Ni2, Ni3 and Ni4 is less sure than the known error says. In our repeats of gradients over 0.3 × 10²¹ V/m² that passed our other checks, our DFT code's and VASP's sizes differed by over a quarter at 17 of 48 sites of Ni and 12 of 44 of Ir, against 4% of all others.", "The gradients are those of the magnetic state, whose order, uneven filling of the orbitals or slight distortion can give a site a gradient or an asymmetry that the structure's symmetry forbids. Where it makes a site's atoms differ, the largest is given. An NQR line leaves out the hyperfine field of that order, which would split it.", "The remaining notes are on the crystal's structure and ground state.", "r²SCAN puts the magnetic metals Cr, Fe and Co too low in energy beside many of their compounds, so one that has been made can seem unstable, most of all where that element is among its competing phases.", "r²SCAN can give a metal moments that are too large, or that the real one lacks, and can choose the wrong order."], "caution": "Some of these results are doubtful; see the notes after them.", "values": {"sites": {"Cr": {"Vzz_1e21_V_per_m2": 1.09, "asymmetry": 0.0, "Vzz_axis": "along c", "isotope": "53Cr", "quadrupole_coupling_size_MHz": 3.95, "highest_NQR_line_MHz": 1.98}, "Ni1": {"Vzz_1e21_V_per_m2": -2.94, "asymmetry": 0.0, "isotope": "61Ni", "quadrupole_coupling_size_MHz": 11.5, "highest_NQR_line_MHz": 5.75}, "Ni2": {"Vzz_1e21_V_per_m2": -4.35, "asymmetry": 0.17, "isotope": "61Ni", "quadrupole_coupling_size_MHz": 17.0, "highest_NQR_line_MHz": 8.55}, "Ni3": {"Vzz_1e21_V_per_m2": -3.83, "asymmetry": 0.0, "isotope": "61Ni", "quadrupole_coupling_size_MHz": 15.0, "highest_NQR_line_MHz": 7.5}, "Ni4": {"Vzz_1e21_V_per_m2": -3.69, "asymmetry": 0.4, "isotope": "61Ni", "quadrupole_coupling_size_MHz": 14.4, "highest_NQR_line_MHz": 7.41}, "Sn": {"Vzz_1e21_V_per_m2": 0.67, "asymmetry": 0.0}}}, "structure": {"cell": {"a": 3.645, "c": 10.836}, "sites": [["Cr", "1a", 0, 0, 0], ["Ni", "1c", 0.5, 0.5, 0], ["Ni", "2e", 0, 0.5, 0.5], ["Ni", "2h", 0.5, 0.5, 0.3284], ["Ni", "4i", 0, 0.5, 0.1544], ["Sn", "2g", 0, 0, 0.3278]], "relaxed_in": "r²SCAN", "starting_structure": "a calculated one from the Alexandria database"}, "ground_state": {"method": "r²SCAN", "program": "our DFT code", "energy_above_hull_meV_per_atom": 25, "magnetic_order": "ferromagnetic", "kind_of_order_is_decided_in_this_method": false}, "notes_on_the_results": {"notes": ["By Löwdin's projections, Cr's d orbitals hold 5.09 electrons, and dxy + dx²−y² − (dxz + dyz)/2 − dz² is +0.05, with z along the axis of Vzz. These counts move charge from anions to cations, so they compare only between sites with like neighbours, and to about 0.03 electron. A positive imbalance makes Vzz more positive, but uneven p orbitals, which aren't counted, often outweigh it.", "At Ni1, Ni2, Ni3, Ni4 and Sn, a coarser mesh of k-points may change the gradient by up to a quarter, or by 0.04 × 10²¹ V/m² where it is small.", "The remaining notes are on the crystal's structure and ground state.", "The magnetic order is undecided, since the lowest states are too close to rank with confidence."]}, "run_times": {"this_property": ["Our DFT code, r²SCAN single point with electric field gradients (12 atoms, 1,296 k-points, spin-polarised): 4.5 min on 32 vCPUs (AMD EPYC).", "Our DFT code, r²SCAN single point with electric field gradients (12 atoms, 588 k-points, spin-polarised): 70 s on 16 vCPUs (AMD EPYC).", "Our DFT code, r²SCAN single point (12 atoms, 784 k-points, spin-polarised): 1.8 min on 16 vCPUs (AMD EPYC).", "Together these used 3.2 vCPU-hours."]}}